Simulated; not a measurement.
{"formula": "IrAsS", "space_group": "P2_13", "property": "Seebeck coefficient against doping and temperature", "of": {"carriers": "holes"}, "method": {"name": "Boltzmann equation at a constant relaxation time, on r²SCAN's bands with spin–orbit coupling", "program": "The DFT code and BoltzTraP2 26.3.1", "known_error": "In our only tests with gaps over 1 eV in r²SCAN, on three oxides and TiCoSb, whose gaps reach 2.2 eV, it fell short of all 14 measured coefficients, typically by a third."}, "notes": ["BoltzTraP2 interpolated the bands from 156 k-points that symmetry leaves distinct, and misses further points near the edges by about 4 meV.", "Each mass is that of one parabolic band with as many holes and the same conductivity or Seebeck coefficient.", "While one sign of carrier conducts, the coefficient depends on how the relaxation time changes with energy, and not on its length. The second set of values has scattering in proportion to the density of states, which in doped crystals missed measurements by more, nearly always falling short, and sometimes had the wrong sign.", "Doping only moves the Fermi level in the static crystal's bands, which is crude at 10²¹ per cm³. Phonon drag and polarons are left out, and whether the crystal can be so doped or so heated isn't calculated.", "The remaining notes are on the crystal's structure and ground state.", "The gap in r²SCAN is typically 20 to 30% too narrow, by our tests."], "caution": "Some of these results are doubtful; see the notes after them.", "values": {"net_doping_per_cm3": [1e+18, 1e+19, 1e+20, 1e+21], "seebeck_coefficient_microvolt_per_K": {"300 K": [587, 390, 203, 85], "600 K": [708, 510, 317, 153], "900 K": [780, 582, 386, 203]}, "seebeck_coefficient_with_scattering_by_density_of_states_microvolt_per_K": {"300 K": [521, 324, 136, 6], "600 K": [618, 420, 226, 59], "900 K": [687, 489, 292, 112]}, "conductivity_over_relaxation_time_1e18_per_ohm_m_s": {"300 K": [0.042, 0.42, 4.0, 27], "600 K": [0.029, 0.29, 2.8, 22], "900 K": [0.021, 0.21, 2.1, 18]}, "undoped_seebeck_coefficient_microvolt_per_K": {"900 K": 155}, "undoped_seebeck_coefficient_with_scattering_by_density_of_states_microvolt_per_K": {"900 K": -636}, "undoped_conductivity_over_relaxation_time_1e18_per_ohm_m_s": {"900 K": 0.00012}, "undoped_carriers_of_each_sign_per_cm3": {"900 K": 3300000000000000.0}, "fermi_level_below_the_valence_band_top_eV": {"300 K": [-0.11, -0.05, 0.02, 0.13], "600 K": [-0.3, -0.18, -0.06, 0.09], "900 K": [-0.52, -0.34, -0.16, 0.04]}, "conductivity_mass_in_electron_masses": {"300 K": [0.67, 0.67, 0.71, 1.0], "600 K": [0.97, 0.97, 1.0, 1.3], "900 K": [1.3, 1.3, 1.4, 1.6]}, "seebeck_mass_in_electron_masses": {"300 K": [2.1, 2.1, 2.1, 3.0], "600 K": [2.6, 2.6, 2.7, 3.1], "900 K": [3.1, 3.1, 3.1, 3.3]}, "highest_power_factor_over_relaxation_time_1e10_W_per_m_K2_s": {"300 K": 20, "600 K": 52, "900 K": 74}, "doping_at_that_power_factor_per_cm3": {"300 K": 1e+21, "600 K": 1e+21, "900 K": 1e+21}, "seebeck_coefficient_at_that_power_factor_microvolt_per_K": {"300 K": 85, "600 K": 153, "900 K": 203}, "with_a_coefficient_of_at_least_100_microvolt_per_K": {"highest_power_factor_over_relaxation_time_1e10_W_per_m_K2_s": {"300 K": 19}, "doping_at_that_power_factor_per_cm3": {"300 K": 6e+20}, "seebeck_coefficient_at_that_power_factor_microvolt_per_K": {"300 K": 100}}, "gap_of_these_bands_eV": 1.8}, "structure": {"cell": {"a": 5.811}, "sites": [["Ir", "4a", 0.2531, 0.2531, 0.2531], ["As", "4a", 0.6331, 0.6331, 0.6331], ["S", "4a", 0.8628, 0.8628, 0.8628]], "relaxed_in": "r²SCAN", "starting_structure": "a calculated one from the Materials Project"}, "ground_state": {"method": "r²SCAN", "program": "dft", "energy_above_hull_meV_per_atom": 6, "magnetic_order": "none"}, "notes_on_the_results": {"notes": ["The bands have a gap of 1.80 eV, against a gap of 1.90 eV without spin–orbit coupling.", "Within 0.3 eV of their top, the valence bands have maxima at a point near k = (0.4, 0.4, 0) (12 valleys, in one spin–orbit branch), at M (3 valleys, 0.25 eV lower), at X (3 valleys, in one spin–orbit branch, 0.26 eV lower) and at a point near k = (0.43, 0, 0) (6 valleys, in one spin–orbit branch, 0.28 eV lower). Here k is in the reciprocal axes of the conventional cell. Valleys with a barrier of under 15 meV between them count as one. Where the coupling parts the spins, a valley that is named for a point may lie beside it.", "The undoped values hang on the gap, and the coefficient above all on the assumption that electrons and holes have the same relaxation time. At 900 K the two sets disagree even in its sign, so the bands alone don't settle it. At 900 K they hold only for a perfect crystal, since a real one's defects can outnumber so few carriers. At 900 K the coefficient can be tens of μV/K off, since the sums count no state over 18 kT from the Fermi level. At 300 and 600 K the gap is too wide for the sums to give them.", "The highest power factor is sought among the dopings of 10¹⁷ to 10²¹ per cm³ that give the coefficient the carriers' own sign, and leave the Fermi level within 0.5 eV of the gap. At 300, 600 and 900 K it is still rising at one of those limits. At 300 K its coefficient is under 100 μV/K in size, so the carriers' own conduction of heat would leave a poor thermoelectric.", "The remaining notes are on the crystal's structure and ground state.", "The crystal lies 6 meV per atom above another structure of this formula, one built by analogy with a form of IrSbS, in space group Pca2_1."]}, "run_times": {"this_property": ["r²SCAN+SOC single point with band energies, 3 runs (12 atoms, 54 k-points): from 24 s (bands at 22 k-points) to 4.0 min (bands at 106 k-points) on 4 vCPUs, summing to 6.7 min.", "BoltzTraP2, band interpolation and Boltzmann transport (12 atoms, 24 bands, 156 irreducible k-points): 8 s on 4 vCPUs (Intel Xeon).", "BoltzTraP2, band interpolation and search for valleys (12 atoms, 24 bands, 156 irreducible k-points): 5 s on 4 vCPUs (AMD EPYC).", "Together these used 28 vCPU-minutes."]}}